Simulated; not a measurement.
{"formula": "La2CuAg", "space_group": "Pmc2_1", "property": "plasma frequency and Fermi velocity", "method": {"name": "r²SCAN", "program": "The DFT code and BoltzTraP2 26.3.1", "known_error": "In our tests on 28 metals, its plasma frequencies missed the measured ones by 13% in the median and were mostly too high, most of all in the magnets Fe and FeSn, at 1.7 and 2.6 times the measured."}, "notes": ["BoltzTraP2 interpolated the bands from 2898 irreducible k-points. The sums over the Fermi surface are at 300 K, without spin–orbit coupling. The plasma frequency is Drude's, unscreened. All electrons are taken to have one mean free path λ, which isn't calculated. Correlations that make electrons heavier are left out."], "structure": {"cell": {"a": 4.804, "b": 5.83, "c": 7.642}, "sites": [["La", "2a", 0, 0.1441, 0], ["La", "2b", 0.5, 0.3844, 0.3607], ["Cu", "2a", 0, 0.3576, 0.6395], ["Ag", "2b", 0.5, 0.1174, 0.7108]], "relaxed_in": "r²SCAN", "starting_structure": "a calculated one from the Open Quantum Materials Database"}, "values": {"plasma_frequency_eV": 2.23, "rms_fermi_velocity_1e5_m_per_s": 3.18, "resistivity_times_mean_free_path_1e-16_ohm_m2": 34.8, "lowest_plasma_frequency_eV": 1.91, "highest_plasma_frequency_eV": 2.57, "resistivity_times_mean_free_path_along_best_axis_1e-16_ohm_m2": 29.6, "resistivity_times_mean_free_path_along_worst_axis_1e-16_ohm_m2": 39.7}, "ground_state": {"method": "r²SCAN", "program": "dft", "energy_above_hull_meV_per_atom": 16, "magnetic_order": "none"}, "notes_on_the_results": {"notes": ["The plasma frequency is 2.57 eV along c, 2.17 along b and 1.91 along a, with a root mean square of 2.23. On their own k-mesh, these sums have 0.50 states per eV and atom at the Fermi level.", "The resistivity times λ is 29.6 × 10⁻¹⁶ Ω m² along c, 36.6 along b and 39.7 along a, with a harmonic mean of 34.8."]}, "run_times": {"this_property": ["r²SCAN single point with band energies (8 atoms, 224 k-points, bands at 72 k-points): 48 s on 4 vCPUs (AMD EPYC).", "r²SCAN single point with band energies, 10 runs (8 atoms, 224 k-points): from 19 s (bands at 180 k-points) to 66 s (bands at 1,110 k-points) on 16 vCPUs (AMD EPYC), summing to 6.5 min.", "BoltzTraP2, band interpolation and Boltzmann transport, 5 runs (8 atoms, 8 bands): from 3 s (72 irreducible k-points) to 93 s (2,898 irreducible k-points) on 4 vCPUs (AMD EPYC), summing to 1.9 min.", "Together these used 1.9 vCPU-hours."]}}